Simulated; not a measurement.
{"formula": "In2SnSe5", "space_group": "P1", "property": "Mössbauer parameters", "of": {"nucleus": "119Sn"}, "method": {"name": "r²SCAN+rVV10", "program": "dft", "known_error": "In our tests its isomer shifts missed 27 measured ones by 0.12 mm/s on average, and its splittings were typically a quarter off, and too large for tin(II)."}, "notes": ["The parameters are for atoms at rest. Velocities are for the γ ray of 23.87 keV. The splitting has the sign of eQVzz, for the excited level's tabulated quadrupole moment Q of −132 mb (Stone, IAEA, INDC(NDS)-0833, 2021).", "The isomer shift is against CaSnO₃ or SnO₂, from the density at the nucleus by a straight line that is fitted to the measured shifts of 27 sites. How well it ranks similar crystals hasn't been tested.", "Spin–orbit coupling is left out, which can move the gradients at and beside In and Sn. In our tests it moved some heavy elements' by next to nothing, and Bi's in Bi₂Se₃ by over half.", "The remaining notes are on the crystal's structure and ground state.", "The gap in r²SCAN+rVV10 is typically 20 to 30% too narrow, by our tests."], "structure": {"cell": {"a": 6.569, "b": 6.496, "c": 6.997, "alpha": 70.4, "beta": 70.43, "gamma": 69.76}, "sites": [["In", "1a", 0, 0, 0], ["In", "1a", 0.4419, 0.3858, 0.8248], ["Sn", "1a", 1.0078, 0.5874, 0.5747], ["Se", "1a", 0.0105, 0.6144, 0.9385], ["Se", "1a", 0.2162, 0.8541, 0.2907], ["Se", "1a", 0.2765, 0.1749, 0.6564], ["Se", "1a", 0.6005, 0.213, 0.1382], ["Se", "1a", 0.6604, 0.6114, 0.4888]], "relaxed_in": "r²SCAN+rVV10", "starting_structure": "a calculated one from the Alexandria database"}, "values": {"sites": {"Sn": {"isomer_shift_mm_per_s": 1.68, "quadrupole_splitting_mm_per_s": -1.05, "Vzz_1e21_V_per_m2": 11.7, "asymmetry": 0.7, "Vzz_axis": "at 89° to its shortest bond (to Se)"}}}, "ground_state": {"method": "r²SCAN+rVV10", "program": "dft", "energy_above_hull_meV_per_atom": 112, "magnetic_order": "none"}, "notes_on_the_results": {"notes": ["By Löwdin's projections, Sn's valence shell holds 1.28 s and 2.02 p electrons, of which the p orbital along the axis of Vzz holds 0.66 electrons, and the two across it 0.68 each on average. These counts move charge from anions to cations, so they compare only between sites with like neighbours, and to about 0.03 electron. In our tests an imbalance of under 0.2 electron followed the gradient poorly. In a few test crystals an s electron was worth about +3.6 mm/s of shift, and a p electron −0.4."]}, "run_times": {"this_property": ["r²SCAN+rVV10 single point with electric field gradients (8 atoms, 175 k-points): 20 s on 16 vCPUs (AMD EPYC).", "r²SCAN+rVV10 single point (8 atoms, 175 k-points): 23 s on 16 vCPUs (AMD EPYC).", "Together these used 11 vCPU-minutes."]}}